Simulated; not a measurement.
{"material": "amorphous Si₆₈Ca₃₂ oxynitride with 60% N", "nominal_atomic_percent": {"Ca": 13.96, "N": 33.83, "O": 22.55, "Si": 29.66}, "how_its_cells_were_made": "The learned potential PET-MAD-S 1.6 cooled 6 melts of about 100 atoms (starting temperature 3800 to 4200 K) at 83 to 93 K/ps, with its pressure corrected to DFT's, to 45% of their starting temperature, and then to 300 K in a few ps. VASP, in r²SCAN+rVV10 without spin, then relaxed each glass's atoms and volume at 0 K. Springs kept the hot anions from pairing. So fast a quench leaves more disorder than a real glass has, and the composition may really crystallise or unmix.", "cell": "Number 1 of 6. One cell's values scatter about the glass's.", "atoms_in_the_cell": {"Ca": 14, "N": 34, "O": 23, "Si": 30}, "structure": {"method": "A learned potential's quench, last relaxed in r²SCAN+rVV10 by our DFT code.", "cubic_cell_side_angstrom": 10.818, "positions_angstrom": {"Ca": [[3.72, 2.13, 10.53], [8.79, 8.73, 1.46], [6.22, 10.08, 3.19], [0.75, 0.15, 5.39], [7.66, 4.73, 6.88], [1.29, 5.81, 5.47], [2.22, 4.81, 2.1], [4.74, 7.63, 10.36], [9.14, 1.83, 3.16], [1.71, 10.05, 8.86], [5.02, 8.36, 6.71], [3.53, 8.06, 3.08], [8.02, 0.37, 5.99], [3.64, 4.87, 8.15]], "N": [[0.22, 0.67, 2.66], [7.99, 10.21, 10.59], [2.19, 7.61, 9.45], [9.63, 7.04, 5.9], [3.83, 10.37, 7.37], [6.27, 5.51, 2.4], [10.43, 4.59, 0.67], [7.12, 3.26, 9.15], [3.19, 10.4, 4.65], [1.16, 5.5, 7.77], [9.25, 2.09, 0.27], [6.33, 3.01, 3.8], [3.74, 10.58, 10.18], [4.14, 2.01, 5.56], [2.56, 10.49, 2.02], [8.6, 8.63, 8.14], [0.64, 9.53, 0.25], [7.79, 4.71, 0.17], [0.45, 3.16, 9.12], [5.97, 9.34, 8.79], [6.96, 6.23, 8.6], [0.33, 3.47, 3.07], [9.96, 6.23, 3.0], [3.12, 4.53, 4.48], [8.83, 7.18, 10.62], [5.09, 5.15, 10.33], [1.5, 2.47, 0.78], [6.84, 2.03, 1.01], [4.77, 0.99, 2.57], [6.83, 2.35, 6.53], [5.01, 6.91, 4.56], [5.29, 4.53, 6.17], [7.6, 5.63, 4.52], [1.36, 2.98, 6.09]], "O": [[9.57, 5.38, 9.04], [2.4, 2.02, 3.55], [4.64, 3.52, 1.62], [7.77, 0.59, 8.2], [3.87, 6.13, 1.63], [10.02, 4.62, 4.98], [0.6, 8.29, 7.42], [5.38, 1.3, 8.83], [2.97, 2.77, 8.44], [5.79, 10.47, 5.48], [9.76, 1.85, 5.29], [2.98, 8.37, 0.84], [8.59, 3.94, 2.66], [0.91, 6.91, 1.12], [3.05, 6.98, 6.95], [5.07, 9.21, 1.5], [7.22, 8.08, 3.23], [1.72, 6.88, 3.57], [8.16, 0.07, 2.28], [9.82, 3.73, 7.16], [1.03, 0.88, 7.63], [9.78, 9.82, 6.0], [0.16, 8.87, 2.77]], "Si": [[7.58, 9.92, 9.01], [8.08, 0.71, 0.76], [0.85, 10.17, 1.81], [6.65, 4.93, 9.69], [7.81, 3.03, 10.78], [4.75, 10.55, 8.79], [5.62, 2.93, 5.54], [5.65, 2.33, 2.28], [5.05, 5.12, 1.24], [8.2, 7.26, 9.08], [1.7, 7.1, 7.95], [1.52, 8.08, 0.1], [2.77, 2.94, 5.02], [9.82, 8.43, 6.82], [9.26, 6.08, 4.64], [0.05, 2.94, 10.78], [7.2, 4.43, 3.34], [1.51, 2.37, 7.91], [10.09, 4.57, 2.36], [6.48, 6.73, 3.66], [10.73, 4.54, 8.29], [1.05, 2.11, 2.38], [4.24, 0.21, 5.86], [10.46, 3.22, 5.73], [4.43, 5.41, 5.05], [9.23, 5.55, 10.69], [3.33, 0.53, 3.27], [6.73, 1.92, 8.15], [3.71, 9.89, 0.88], [0.46, 7.28, 2.66]]}}, "density": {"method": "The volume that VASP's r²SCAN+rVV10 gave after the learned potential's quench.", "known_error": "It was 4% from the measured density (root mean square) in 45 oxide glasses and dense films.", "g_per_cm3": 2.95}, "thermal_conductivity": {"method": "Calculated by the harmonic theory of Allen and Feldman, in r²SCAN+rVV10 without spin, by our plane-wave PAW DFT code. That relaxed the cell's atoms again at its volume, to 0.003 eV/Å, and found its force constants by perturbation theory, at 500 eV and Γ. They were interpolated to 4×4×4 wavevectors, with the long-ranged forces of the Born charges. A mode's diffusivity sums its couplings to the others by the heat flux, and we gave that sum's delta function a Gaussian's standard deviation of 1.5 meV, which is four spacings of the lower half of the modes. The modes have Bose–Einstein statistics, and the structure is frozen at every temperature. Anharmonicity, the long free paths of sound waves, any electrons' heat and a film's interfaces are left out.", "known_error": "It usually reads low, and it failed its check on films. For about 55 bulk oxide glasses at room temperature, it gave a median 0.8 of the measured value, and 0.65 to 1.1 for eight in ten. About a quarter of those were measured as diffusivities, which we multiplied by our own heat capacities. For 19 oxide and nitride films the median was 0.8 too, but that range was 0.5 to 1.6, and it predicted the changes between one laboratory's films no better than assuming none. In–Zn and In–Ga–Zn oxides read 0.45 to 0.75, and no oxide of Hf or Zr could be checked. Other temperatures are nearly unchecked, and the cold values can be much lower still, as Si₃N₄'s was at 100 K.", "at_300_k_w_per_m_k": 0.966, "along_x_y_and_z_at_300_k_w_per_m_k": [0.845, 1.02, 1.03], "by_temperature_w_per_m_k": {"100 K": 0.444, "150 K": 0.644, "200 K": 0.787, "250 K": 0.89, "300 K": 0.966, "400 K": 1.07, "500 K": 1.13, "600 K": 1.17}}, "dielectric_response": {"method": "Perturbation theory in r²SCAN+rVV10 by our DFT code, on a shifted 2×2×2 mesh, with the ions' part from the harmonic modes at Γ. One soft mode can dominate that part in a cell.", "known_error": "These weren't themselves checked against measurements. In 356 oxide cells both constants were a median 2% above those of a method in VASP, whose static constant erred by about 25% against measured oxides. That one was 1.6 to 1.8 times too high for five of nine films with much La or Zr, and only 0.4 to 0.6 of the four highest measured constants, those of Nb₂O₅, SrTa₂O₆, LaLuO₃ and a bismuth borate.", "electronic_dielectric_constant": 3.57, "static_dielectric_constant": 10.1, "mean_born_charges_e": {"Ca": 2.42, "N": -2.34, "O": -2.05, "Si": 3.1}}, "run_times": ["r²SCAN+rVV10 relaxation, perturbation theory with a field and Allen–Feldman sums in our DFT code (101 atoms): 460 s on 16 vCPUs (AMD EPYC)."]}